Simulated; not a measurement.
{"formula": "CrSbF4", "space_group": "Pmn2_1", "property": "Bader charges", "method": {"name": "r²SCAN+U (U = 1 eV on Cr), with Bader's analysis of the density", "program": "our DFT code", "known_error": "In our tests on over 100 crystals, our DFT code's and VASP's mean charges of an element differed by 0.01 e in the median, and by about 0.3 e at most, in perchlorates, where our DFT code's match a calculation with all the electrons."}, "notes": ["A Bader charge is not an oxidation state: in a salt it's usually smaller, and in an alloy it also counts how the atoms share the space.", "Our own script averages the atoms' charges, and gives any maximum of the density on a bond between two like atoms of a non-metal or metalloid to those atoms.", "The values leave out spin–orbit coupling.", "The remaining notes are on the crystal's structure and ground state.", "In our tests on five chlorides and bromides, the gap in r²SCAN with a U was up to 1.5 eV too narrow. We have tested no fluoride, whose gap may be several eV too narrow.", "r²SCAN+U can choose the wrong magnetic order, or give one to a crystal that really has none."], "caution": "The crystal's structure or ground state is in some doubt; see the notes after the results.", "structure": {"cell": {"a": 8.06, "b": 3.888, "c": 6.484}, "sites": [["Cr", "2a", 0, 0.0989, 0], ["Sb", "2a", 0, 0.8412, 0.4191], ["F", "2a", 0, 0.1263, 0.676], ["F", "2a", 0, 0.5987, 0.0011], ["F", "4b", 0.2397, 0.0957, 0.9862]], "relaxed_in": "r²SCAN+U (U = 1 eV on Cr)", "starting_structure": "a calculated one from the Alexandria database"}, "values": {"mean_charges_e": {"Cr": 1.7, "Sb": 1.36, "F": -0.76}, "mean_basin_volumes_Å3": {"Cr": 10.1, "Sb": 27.1, "F": 15.4}}, "ground_state": {"method": "r²SCAN+U", "program": "our DFT code", "energy_above_hull_meV_per_atom": 292, "magnetic_order": "antiferromagnetic"}, "notes_on_the_results": {"notes": ["The basins leave out 3% of the cell, where the density is under 0.001 electrons per bohr³.", "The remaining notes are on the crystal's structure and ground state.", "Started from a learned potential's guess instead, DFT relaxes the crystal into another form, with space group Pnnm and 16.69 Å³ per atom, which is 6 meV per atom lower, and which the energy above the hull doesn't count."]}, "run_times": {"this_property": ["Our DFT code, r²SCAN+U single point with Bader charges (24 atoms, 96 k-points, spin-polarised): 76 s on 16 vCPUs (AMD EPYC)."]}}